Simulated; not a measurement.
{"formula": "Ba2AlTeO6", "space_group": "R-3m", "property": "Bader charges", "method": {"name": "r²SCAN, with Bader's analysis of the density", "program": "our DFT code", "known_error": "In our tests on over 100 crystals, our DFT code's and VASP's mean charges of an element differed by 0.01 e in the median, and by about 0.3 e at most, in perchlorates, where our DFT code's match a calculation with all the electrons."}, "notes": ["Sites are numbered by element in the order of the structure's list, and are given only where an element's atoms differ by 0.05 e or more.", "A Bader charge is not an oxidation state: in a salt it's usually smaller, and in an alloy it also counts how the atoms share the space.", "Our own script averages the atoms' charges, and gives any maximum of the density on a bond between two like atoms of a non-metal or metalloid to those atoms.", "The values leave out spin–orbit coupling.", "The remaining notes are on the crystal's structure and ground state.", "The gap in r²SCAN is typically 20 to 30% too narrow, by our tests."], "values": {"mean_charges_e": {"Ba": 1.62, "Al": 2.56, "Te": 2.88, "O": -1.45}, "charges_of_unlike_sites_e": {"Te1": 2.4, "Te2": 3.36, "O1": -1.4, "O2": -1.49}, "mean_basin_volumes_Å3": {"Ba": 22.7, "Al": 3.4, "Te": 10.5, "O": 13.8}}, "structure": {"cell": {"a": 5.839, "c": 28.908}, "sites": [["Ba", "6c", 0, 0, 0.1246], ["Ba", "6c", 0, 0, 0.2854], ["Al", "6c", 0, 0, 0.4056], ["Te", "3a", 0, 0, 0], ["Te", "3b", 0, 0, 0.5], ["O", "18h", 0.1479, 0.8521, 0.4583], ["O", "18h", 0.16, 0.84, 0.6227]], "relaxed_in": "r²SCAN", "starting_structure": "a calculated one from the Alexandria database"}, "ground_state": {"method": "r²SCAN", "program": "our DFT code", "energy_above_hull_meV_per_atom": 102, "magnetic_order": "none"}, "run_times": {"this_property": ["Our DFT code, r²SCAN single point with Bader charges (20 atoms, 196 k-points): 24 s on 4 vCPUs (AMD EPYC)."]}}